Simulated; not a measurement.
{"formula": "Sc3WB7", "space_group": "Cmcm", "property": "optical response and colour of a metal", "method": {"name": "r²SCAN", "program": "dft", "known_error": "In our tests on 21 metals, its reflectance near 633 nm missed the measured one by 4 percentage points in the median, but by 19 to 28 in copper, TiN and AuAl₂, and in an earlier test by 38 in VN."}, "notes": ["The spectrum is that of independent particles, without local fields or spin–orbit coupling. The free electrons' damping isn't calculated, but taken as 0.1 eV. The transitions between bands are smeared by 0.1 eV, and their lifetimes, which would smooth peaks and dips, are left out.", "A reflectance is a flat surface's at normal incidence, and the colour is that of its mirror reflection in daylight. They and ε are means over polarisations. The film is free-standing and has that mean ε, and the sunlight is AM1.5G. The sphere is far smaller than the wavelength, and a value for a range is a mean over photon energy.", "The lowest plasmon is taken as the first energy at which ε₁ rises through zero with an ε₂ under 2, or under 5 if that zero is sharp. The strongest peak of energy loss can lie far higher. Over 8 eV ε₁ often grazes zero, so the plasmon can be many eV wide, and another zero could have counted. Its energy hasn't been tested against measurement."], "values": {"unscreened_plasma_energy_of_free_electrons_eV": 1.82, "least_unscreened_plasma_energy_over_polarisations_eV": 1.54, "polarisation_of_plasmon_and_onset": "along a", "lowest_plasmon_eV": 20.6, "interband_onset_eV": null, "reflectance_percent": {"450 nm": 43, "550 nm": 43, "633 nm": 45, "650 nm": 45}, "permittivity_at_633_nm": {"ε1": 6.4, "ε2": 16}, "interband_ε2": {"0.5 eV": 62, "0.75 eV": 28, "1 eV": 30, "1.25 eV": 26, "1.5 eV": 18, "2 eV": 16, "3 eV": 14, "5 eV": 8.5}, "colour_CIELAB": {"L*": 72, "a*": 1, "b*": 0, "C*": 1}, "sunlight_absorbed_by_an_opaque_piece_percent": 51, "daylight_through_a_10_nm_film_percent": 29, "width_of_hyperbolic_range_eV": 0.0, "absorption_of_a_small_sphere_in_water_um2_per_um3": {"400 to 700 nm": 13, "700 to 1350 nm": 6.0}, "mean_interband_ε2_from_800_to_2500_nm": 29}, "structure": {"cell": {"a": 3.309, "b": 15.102, "c": 9.167}, "sites": [["Sc", "4c", 0, 0.2457, 0.25], ["Sc", "8f", 0, 0.1077, 0.5566], ["W", "4c", 0, 0.051, 0.25], ["B", "4c", 0, 0.4438, 0.25], ["B", "8f", 0, 0.2714, 0.5329], ["B", "8f", 0, 0.3638, 0.6467], ["B", "8f", 0, 0.484, 0.59]], "relaxed_in": "r²SCAN", "starting_structure": "a calculated one from the Alexandria database"}, "ground_state": {"method": "r²SCAN", "program": "dft", "energy_above_hull_meV_per_atom": 62, "magnetic_order": "none"}, "notes_on_the_results": {"notes": ["The free electrons' plasma energy is 1.82 eV (2.2 along a, 1.7 along b and 1.5 along c). The plasmon is given for light polarised along a, where the crystal conducts best. That polarisation's ε₁ first rises through zero at 0.17 eV, but with an ε₂ of 174 that is too damped to count as a plasmon. The lowest zero that is sharp, or has little loss, is the plasmon at 20.60 eV.", "For light polarised along a, the ε₂ of the transitions between bands is already over 1 at 0.3 eV, the lowest energy that is looked at, so no onset is given. A clear window, in which it stays under 1 just above the plasmon, is looked for only where the plasmon lies under 5 eV.", "At 633 nm, depending on the polarisation, it reflects 43% along a, 42% along b and 50% along c, a contrast of 8 points.", "The absorption of a small sphere of it in water has no strong, clear peak between 0.5 and 5 eV, but rises to 46 μm² per μm³ by 5 eV. The sphere's plasmon needs ε₁ near −3.5 and a small ε₂.", "From 0.44 eV to 1.36 eV, ε₁ is negative for one polarisation and positive for another, and that is the widest of several such stretches. But to count as hyperbolic it has to be larger in size than ε₂ in both, and no such range is 0.05 eV wide. Within that stretch it comes nearest at 0.68 eV, where ε is −27 + 43i along a, 16 + 22i along b and 8.1 + 38i along c."]}, "run_times": {"this_property": ["r²SCAN single point with independent-particle optics (22 atoms, 270 k-points, 186 bands, k·p interpolation between the k-points): 34 s on 16 vCPUs (AMD EPYC)."]}}